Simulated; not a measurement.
{"formula": "CoRhIr6", "space_group": "P4/mmm", "property": "orbital make-up of the electronic states", "method": {"name": "r²SCAN, with Löwdin's projections of the states", "program": "our DFT code", "known_error": "In our tests on 61 crystals, our DFT code and VASP agreed within 0.05 eV on a centre and 1 point on a share nine times in ten, but another choice of orbitals often changes a share by 10 to 60% of itself, and typically moves a centre by 0.1 eV, or by 0.3 for an early metal's d and 0.7 for a metal's p."}, "notes": ["Our DFT code projects the states on free atoms' orbitals, made orthogonal by Löwdin's method, and our own script averages over energy, so counts and shares are approximate.", "A shell's centre is the mean energy of the middle 80% of its filled states, over all its element's atoms, and its marks are the means around their 10% and 90% points. Its count includes its share of the bonds, so a formally empty shell has one too.", "Energies are from the Fermi level, and states are counted down to −12 eV. A shell may have gaps between its marks, so its centre is a mean and needn't be a level. Weight in a distant band can pull a mark far out, and the centre too.", "Densities of states are of both spins, and are converged to about 5%, except beside narrow peaks and in dips. Those at the Fermi level are averaged over about 0.1 eV, so beside a steep edge they take in its tail.", "The rest of the states lies in shells that aren't named, such as most elements' outer s, or in no orbital, as between the atoms. Most metals' empty p shells aren't projected on, so their neighbours' counts and shares take in part of that weight.", "These states are calculated without spin–orbit coupling, which would split Ir 5d.", "The remaining notes are on the crystal's structure and ground state.", "r²SCAN puts the magnetic metals Cr, Fe and Co too low in energy beside many of their compounds, so one that has been made can seem unstable, most of all where that element is among its competing phases.", "r²SCAN can give a metal moments that are too large, or that the real one lacks, and can choose the wrong order."], "structure": {"cell": {"a": 3.812, "c": 7.602}, "sites": [["Co", "1a", 0, 0, 0], ["Rh", "1b", 0, 0, 0.5], ["Ir", "1c", 0.5, 0.5, 0], ["Ir", "1d", 0.5, 0.5, 0.5], ["Ir", "4i", 0, 0.5, 0.2476]], "relaxed_in": "r²SCAN", "starting_structure": "a calculated one from the Alexandria database"}, "values": {"filled_shells": {"Co 3d": {"electrons_per_atom": 7.6, "centre_eV": -2.88, "lower_mark_eV": -5.3, "upper_mark_eV": -0.7}, "Rh 4d": {"electrons_per_atom": 8.1, "centre_eV": -3.71, "lower_mark_eV": -6.6, "upper_mark_eV": -1.1}, "Ir 5d": {"electrons_per_atom": 7.9, "centre_eV": -3.76, "lower_mark_eV": -6.6, "upper_mark_eV": -0.8}}, "states_at_the_fermi_level_per_eV_per_atom": 0.78, "mean_states_per_eV_per_atom_in_ranges_from_the_fermi_level": {"−1.5 to 0 eV": 1.06, "−0.3 to 0 eV": 0.89, "0 to 0.3 eV": 0.98, "0 to 1.5 eV": 1.04}, "shares_at_the_fermi_level_percent": {"Ir 5d": 70, "Rh 4d": 12, "Co 3d": 12, "the rest": 6}, "states_at_the_fermi_level_per_eV_per_atom_of_its_element": {"Co 3d": 0.72, "Rh 4d": 0.75, "Ir 5d": 0.73}}, "ground_state": {"method": "r²SCAN", "program": "our DFT code", "energy_above_hull_meV_per_atom": 27, "magnetic_order": "antiferromagnetic"}, "notes_on_the_results": {"notes": ["Within 1.5 eV of the Fermi level the density of states, per eV and atom and averaged over about 0.1 eV, is highest (1.28) at +0.45 eV. Within 1.5 eV of the Fermi level it is lowest (0.58) at the upper end of that range."]}, "run_times": {"this_property": ["Our DFT code, r²SCAN single point with density of states (16 atoms, 225 k-points, 1,377-point k-mesh for the density of states, spin-polarised): 67 s on 16 vCPUs (AMD EPYC)."]}}